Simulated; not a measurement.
{"formula": "C16H17NO2S", "space_group": "P-1", "property": "orbital make-up of the electronic states", "method": {"name": "r²SCAN+rVV10, with Löwdin's projections of the states", "program": "our DFT code", "known_error": "In our tests on 61 crystals, our DFT code and VASP agreed within 0.05 eV on a centre and 1 point on a share nine times in ten, but another choice of orbitals often changes a share by 10 to 60% of itself, and typically moves a centre by 0.1 eV, or by 0.3 for an early metal's d and 0.7 for a metal's p."}, "notes": ["Our DFT code projects the states on free atoms' orbitals, made orthogonal by Löwdin's method, and our own script averages over energy, so counts and shares are approximate.", "A shell's centre is the mean energy of the middle 80% of its filled states, over all its element's atoms, and its marks are the means around their 10% and 90% points. Its count includes its share of the bonds, so a formally empty shell has one too.", "What a shell has below the lowest energy that is counted, as in the 2s bands of N, O and F, is left out, so its count can be short.", "Energies are from the valence-band top, and states are counted down to −12 eV. A shell may have gaps between its marks, so its centre is a mean and needn't be a level. Weight in a distant band can pull a mark far out, and the centre too.", "The shares of the highest filled and the lowest empty state are means over any states that are degenerate with them. Those within 0.3 eV can differ, since a flatter band nearby can outweigh that state.", "The rest of the states lies in shells that aren't named, such as most elements' outer s, or in no orbital, as between the atoms.", "The remaining notes are on the crystal's structure and ground state.", "In a crystal of molecules, the gap in r²SCAN+rVV10 was typically 35 to 45% narrower than by G₀W₀ in our tests."], "structure": {"cell": {"a": 8.749, "b": 9.245, "c": 10.259, "alpha": 100.75, "beta": 106.9, "gamma": 116.03}, "sites": [["C", "2i", 0.0123, 0.3172, 0.0716], ["C", "2i", 0.0157, 0.8282, 0.0256], ["C", "2i", 0.0736, 0.5016, 0.8099], ["C", "2i", 0.0773, 0.7499, 0.5861], ["C", "2i", 0.1383, 0.67, 0.9227], ["C", "2i", 0.1431, 0.5934, 0.2589], ["C", "2i", 0.1701, 0.9396, 0.6157], ["C", "2i", 0.1971, 0.4758, 0.1802], ["C", "2i", 0.1984, 0.9625, 0.1184], ["C", "2i", 0.2132, 0.0548, 0.7486], ["C", "2i", 0.2187, 0.0052, 0.5119], ["C", "2i", 0.3213, 0.8052, 0.0142], ["C", "2i", 0.305, 0.232, 0.7795], ["C", "2i", 0.3106, 0.1812, 0.5408], ["C", "2i", 0.3503, 0.9509, 0.1124], ["C", "2i", 0.3533, 0.2939, 0.6751], ["H", "2i", -0.011, 0.283, 0.3402], ["H", "2i", -0.0289, 0.6744, 0.4738], ["H", "2i", 0.1033, 0.163, 0.9731], ["H", "2i", 0.1228, 0.4263, 0.8595], ["H", "2i", 0.1316, 0.5243, 0.7297], ["H", "2i", 0.1804, 0.7102, 0.6026], ["H", "2i", 0.1996, 0.6191, 0.3761], ["H", "2i", 0.1771, 0.005, 0.8302], ["H", "2i", 0.2054, 0.7178, 0.2457], ["H", "2i", 0.1838, 0.9171, 0.4071], ["H", "2i", 0.223, 0.078, 0.1936], ["H", "2i", 0.2777, 0.5402, 0.1229], ["H", "2i", 0.3247, 0.4671, 0.3869], ["H", "2i", 0.3427, 0.3215, 0.8843], ["H", "2i", 0.3502, 0.2307, 0.4604], ["H", "2i", 0.4389, 0.7972, 0.008], ["H", "2i", 0.4921, 0.0574, 0.184], ["O", "2i", 0.3944, 0.5585, 0.5964], ["O", "2i", 0.4876, 0.3958, 0.1385], ["N", "2i", 0.3141, 0.4329, 0.2826], ["S", "2i", 0.4826, 0.5187, 0.7162]], "relaxed_in": "r²SCAN+rVV10", "starting_structure": "a measured one from the Crystallography Open Database"}, "values": {"filled_shells": {"C 2p": {"electrons_per_atom": 2.9, "centre_eV": -4.13, "lower_mark_eV": -8.6, "upper_mark_eV": -0.6}, "H 1s": {"electrons_per_atom": 0.7, "centre_eV": -5.03, "lower_mark_eV": -9.4, "upper_mark_eV": -2.3}, "O 2p": {"electrons_per_atom": 4.8, "centre_eV": -3.39, "lower_mark_eV": -7.0, "upper_mark_eV": -1.9}, "N 2p": {"electrons_per_atom": 3.9, "centre_eV": -4.57, "lower_mark_eV": -9.5, "upper_mark_eV": -0.6}, "S 3p": {"electrons_per_atom": 1.5, "centre_eV": -7.08, "lower_mark_eV": -9.4, "upper_mark_eV": -3.9}}, "shares_within_0.3_eV_of_the_valence_band_top_percent": {"C 2p": 87, "H 1s": 5, "N 2p": 5, "O 2p": 1, "the rest": 1}, "shares_within_0.3_eV_of_the_conduction_band_bottom_percent": {"C 2p": 78, "S 3p": 5, "H 1s": 4, "O 2p": 3, "N 2p": 2, "the rest": 8}, "shares_of_the_highest_filled_state_percent": {"C 2p": 95, "H 1s": 3, "N 2p": 1, "the rest": 1}, "shares_of_the_lowest_empty_state_percent": {"C 2p": 76, "S 3p": 5, "H 1s": 5, "O 2p": 3, "N 2p": 3, "the rest": 8}}, "ground_state": {"method": "r²SCAN+rVV10", "program": "our DFT code", "energy_above_hull_meV_per_atom": 171, "magnetic_order": "none"}, "notes_on_the_results": {"notes": ["The remaining notes are on the crystal's structure and ground state.", "Its volume ends 9% smaller than in the measured structure from which it began. The calculation leaves out thermal and zero-point expansion."]}, "run_times": {"this_property": ["Our DFT code, r²SCAN+rVV10 single point with density of states (74 atoms, 48 k-points, 336-point k-mesh for the density of states): 1.9 min on 16 vCPUs (AMD EPYC)."]}}